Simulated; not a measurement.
{"formula": "ZnF2", "space_group": "P4_2/mnm", "property": "refractive index and optical absorption", "method": {"name": "r²SCAN by independent particles, moved to HSE06's gap, without excitons, local fields, phonons or spin–orbit coupling", "program": "dft", "known_error": "In our tests on 54 crystals with direct gaps over 1.2 eV, it missed the refractive index measured below the gap by 3% on average, while Abbe numbers were about a quarter too high, and absorption near the edge was often only half the measured."}, "notes": ["The onsets rest on HSE06's gap, which is too narrow in such halides, and leave out excitons, which lower a real edge and so take back part of that error. In our tests on five, that gap lay from 1.5 eV under the measured edge of absorption to 0.3 above it.", "The remaining notes are on the crystal's structure and ground state.", "The gap of a halide in r²SCAN is typically 25 to 35% too narrow, by our tests."], "structure": {"cell": {"a": 4.703, "c": 3.127}, "sites": [["Zn", "2a", 0, 0, 0], ["F", "4f", 0.3032, 0.3032, 0]], "relaxed_in": "r²SCAN", "starting_structure": "a calculated one from the Open Quantum Materials Database"}, "values": {"refractive_index_at_long_wavelengths": 1.5, "electronic_permittivity": 2.25, "refractive_index_at_589_nm": 1.51, "refractive_index_at_589_nm_by_polarisation": {"across c": 1.5, "along c": 1.52}, "birefringence_at_long_wavelengths": 0.024, "birefringence_at_589_nm": 0.024, "abbe_number": 88, "onset_of_direct_absorption_at_1_per_μm_eV": 7.21, "onset_above_band_gap_eV": 1.05, "onset_of_direct_absorption_at_10_per_μm_eV": 8.09, "direct_absorption_at_589_nm_per_μm": 0, "efficiency_of_an_ideal_solar_cell_0.5_μm_thick_by_direct_absorption_percent": 0.0}, "measured": ["The measured refractive index is 1.529, for light polarised along c, on a powder (Swanson et al., NBS Circular 539, 1956).", "The measured refractive index is 1.502, for light polarised in the basal plane, on a powder (Swanson et al., NBS Circular 539, 1956).", "An index that is measured with visible or near-infrared light lies above its long-wavelength limit, and the more so the nearer the light is to the gap.", "Measured: refractive index 1.497 (rutile, single crystal).", "Measured: refractive index 1.495 (at 589 nm, in the basal plane).", "Measured: refractive index 1.525 (at 589 nm, along c).", "Measured: refractive index 1.526 (at 589 nm, along c)."], "ground_state": {"method": "r²SCAN", "program": "dft", "energy_above_hull_meV_per_atom": 0, "magnetic_order": "none"}, "notes_on_the_results": {"notes": ["Every transition is moved up by 1.90 eV, which makes the least direct gap 6.18 eV, as in HSE06. That is also its band gap, to within 0.02 eV.", "The transition across r²SCAN's least direct gap, at Γ, is forbidden or nearly so: its Kane energy 2|p|²/m is under 0.01 eV. The first transition at that point whose mean Kane energy is 1 eV or more lies 1.67 eV higher.", "Direct absorption that is under 1 per μm, but can still matter in a thick piece, begins at the least direct gap of 6.18 eV.", "Some polarisation reaches 1 per μm at 7.16 eV, and at 7.25 eV all of them do, a spread of 0.10 eV. By axis, it is first reached at 7.25 eV across c and 7.16 eV along c.", "Up to 13 eV, the mean ε₂, smoothed by 0.1 eV, has a peak of 1.4 at 11.5 eV.", "The remaining notes are on the crystal's structure and ground state.", "The crystal's relaxation began in space group Pnnm with 6 atoms in the primitive cell, and ended within 0.03 Å of the higher symmetry of space group P4_2/mnm."]}, "run_times": {"this_property": ["HSE06 single point with band energies (6 atoms, 64 k-points, bands at 2 k-points): 8 s on 16 vCPUs (AMD EPYC).", "r²SCAN single point with independent-particle optics (6 atoms, 216 k-points, 43 bands, k·p interpolation between the k-points): 20 s on 4 vCPUs (AMD EPYC).", "r²SCAN single point with independent-particle optics (6 atoms, 216 k-points, 1 k-point for the optics, 11 empty bands): 4 s on 4 vCPUs (AMD EPYC).", "Together these used 3.7 vCPU-minutes."]}}